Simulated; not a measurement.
{"formula": "Ti6NiPt5", "space_group": "C2/m", "property": "plasma frequency and Fermi velocity", "method": {"name": "r²SCAN", "program": "The DFT code and BoltzTraP2 26.3.1", "known_error": "In our tests on 28 metals, its plasma frequencies missed the measured ones by 13% in the median and were mostly too high, most of all in the magnets Fe and FeSn, at 1.7 and 2.6 times the measured."}, "notes": ["The sums over the Fermi surface are at 300 K, without spin–orbit coupling. The plasma frequency is Drude's, unscreened. All electrons are taken to have one mean free path λ, which isn't calculated. Correlations that make electrons heavier are left out.", "These are the figures of the magnetic order that is given, and can change much with that order.", "The remaining notes are on the crystal's structure and ground state.", "r²SCAN can give a metal moments that are too large, or that the real one lacks, and can choose the wrong order."], "caution": "Some of these results are doubtful; see the notes after them.", "structure": {"cell": {"a": 13.572, "b": 5.601, "c": 4.753, "beta": 91.57}, "sites": [["Ti", "4g", 0, 0.2456, 0], ["Ti", "8j", 0.1644, 0.2474, 0.6645], ["Ni", "2c", 0, 0, 0.5], ["Pt", "2d", 0, 0.5, 0.5], ["Pt", "4i", 0.1646, 0, 0.1716], ["Pt", "4i", 0.3332, 0, 0.8335]], "relaxed_in": "r²SCAN", "starting_structure": "a calculated one from the Alexandria database"}, "values": {"plasma_frequency_eV": 4.43, "rms_fermi_velocity_1e5_m_per_s": 4.2, "resistivity_times_mean_free_path_1e-16_ohm_m2": 11.3, "lowest_plasma_frequency_eV": 3.88, "highest_plasma_frequency_eV": 4.99, "resistivity_times_mean_free_path_along_best_axis_1e-16_ohm_m2": 9.42, "resistivity_times_mean_free_path_along_worst_axis_1e-16_ohm_m2": 14.1}, "ground_state": {"method": "r²SCAN", "program": "dft", "energy_above_hull_meV_per_atom": 36, "magnetic_order": "antiferromagnetic"}, "notes_on_the_results": {"notes": ["The plasma frequency is 4.99 eV at 33° from the normal to the ab plane, 4.34 along b and 3.88 at 14° from [10−1], with a root mean square of 4.43. On their own k-mesh, these sums have 0.64 states per eV and atom at the Fermi level.", "The resistivity times λ is 9.42 × 10⁻¹⁶ Ω m² at 33° from the normal to the ab plane, 11.5 along b and 14.1 at 13° from [10−1], with a harmonic mean of 11.3.", "These figures aren't quite converged: between the two densest k-meshes that were used, the lowest, the middle and the highest plasma frequency differ by 0.21, 0.17 and 0.15 eV, and their root mean square by 4%.", "A check of the slopes at some points suggests that the interpolation makes the plasma frequency about 4% too low."]}, "run_times": {"this_property": ["r²SCAN single point with band energies, 65 runs (24 atoms, 288 k-points, spin-polarised): from 83 s (bands at 164 k-points) to 9.6 min (bands at 295 k-points) on 16 vCPUs, summing to 4.2 h.", "BoltzTraP2, band interpolation and Boltzmann transport, 4 runs (24 atoms): from 6 s (30 bands, 64 irreducible k-points) to 14 s (36 bands, 1,214 irreducible k-points) on 4 vCPUs (AMD EPYC), summing to 34 s.", "BoltzTraP2, band interpolation and Boltzmann transport, 2 runs (24 atoms, 36 bands): 41 s (3,588 irreducible k-points) and 5.5 min (10,021 irreducible k-points) on 32 vCPUs (AMD EPYC).", "Together these used 70 vCPU-hours."]}}